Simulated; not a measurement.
{"formula": "CaY2Au3", "space_group": "P4/mmm", "property": "Mössbauer parameters", "of": {"nucleus": "197Au"}, "method": {"name": "r²SCAN", "program": "dft", "known_error": "Those of linear gold(I) were 11 to 38% too small, and those of square-planar gold(III) up to 1.9 mm/s off, most of all where the measured one is near zero."}, "notes": ["Spin–orbit coupling is left out, which can move the gradients at and beside Au. In our tests it moved some heavy elements' by next to nothing, and Bi's in Bi₂Se₃ by over half.", "The line was fitted to shifts from −1.47 to +2.45 mm/s, so one outside that range may be further off."], "caution": "Some of these results are doubtful; see the notes after them.", "structure": {"cell": {"a": 3.583, "c": 10.879}, "sites": [["Ca", "1a", 0, 0, 0], ["Y", "2g", 0, 0, 0.3329], ["Au", "1d", 0.5, 0.5, 0.5], ["Au", "2h", 0.5, 0.5, 0.1815]], "relaxed_in": "r²SCAN", "starting_structure": "a calculated one from the Alexandria database"}, "values": {"sites": {"Au1": {"isomer_shift_mm_per_s": null, "quadrupole_splitting_mm_per_s": -0.58, "Vzz_1e21_V_per_m2": -5.5, "asymmetry": 0, "Vzz_axis": "along c (towards a neighbouring Au)"}, "Au2": {"isomer_shift_mm_per_s": null, "quadrupole_splitting_mm_per_s": 0.06}}}, "ground_state": {"method": "r²SCAN", "program": "dft", "energy_above_hull_meV_per_atom": 33, "magnetic_order": "none"}, "notes_on_the_results": {"notes": ["The parameters are for atoms at rest. Velocities are for the γ ray of 77.3 keV. The splitting has the sign of eQVzz, for the ground level's tabulated quadrupole moment Q of +547 mb (Stone, IAEA, INDC(NDS)-0833, 2021). A site's number counts its element's sites in the structure's order.", "At Au1 the isomer shift comes out as +5.77 mm/s.", "At Au2 the isomer shift comes out as +6.38 mm/s.", "At Au2, a coarser mesh of k-points changes the quadrupole splitting by 0.02 mm/s.", "So its gradient, in 10²¹ V/m², isn't given as a value: Vzz = +0.54 along c and η = 0.", "By Löwdin's projections in the DFT code, Au1's d orbitals hold 9.61 electrons, and dxy + dx²−y² − (dxz + dyz)/2 − dz² is 0.00, with z along the axis of Vzz; Au2's d orbitals hold 9.63 electrons, and dxy + dx²−y² − (dxz + dyz)/2 − dz² is −0.01, with z along the axis of Vzz. These counts move charge from anions to cations, so they compare only between sites with like neighbours, and to about 0.03 electron. A positive imbalance makes Vzz more positive, but uneven p orbitals, which aren't counted, often outweigh it.", "The isomer shift is against a source in Pt, from the density at the nucleus by a straight line that is fitted to the measured shifts of 12 sites. It misses those by nearly a fifth of their range, so the shift isn't given as a value."]}, "run_times": {"this_property": ["r²SCAN single point with electric field gradients (6 atoms, 2,890 k-points): 42 s on 4 vCPUs (Intel Xeon).", "r²SCAN single point with electric field gradients on a coarser k-mesh as a check (6 atoms, 1,296 k-points): 25 s on 4 vCPUs (Intel Xeon).", "r²SCAN single point (6 atoms, 588 k-points): 12 s on 4 vCPUs (AMD EPYC).", "Together these used 5.3 vCPU-minutes."]}}